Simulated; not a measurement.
{"formula": "SrCo2Ge2", "space_group": "I4/mmm", "property": "band gap", "method": {"name": "HSE06, without phonons or spin–orbit coupling", "program": "dft", "known_error": "In our tests HSE06 closed several narrow gaps, of up to 0.3 eV, and an optical one of 0.75 eV. A zero can also be false where the real crystal has a lower symmetry."}, "notes": ["The remaining notes are on the crystal's structure and ground state.", "r²SCAN can give a metal moments that are too large, or that the real one lacks, and can choose the wrong order."], "caution": "The crystal's structure or ground state is in some doubt; see the notes after the results.", "structure": {"cell": {"a": 4.094, "c": 10.689}, "sites": [["Sr", "2a", 0, 0, 0], ["Co", "4d", 0, 0.5, 0.25], ["Ge", "4e", 0, 0, 0.3599]], "relaxed_in": "r²SCAN", "starting_structure": "a calculated one from the Materials Project"}, "values": {"band_gap_eV": 0.0}, "ground_state": {"method": "r²SCAN", "program": "dft", "energy_above_hull_meV_per_atom": 0, "band_gap_eV": 0.0, "magnetic_order": "antiferromagnetic"}, "notes_on_the_results": {"notes": ["The remaining notes are on the crystal's structure and ground state.", "In its magnetic order, a distortion strains the crystal by up to 0.3%, which is averaged out in the structure that is given."]}, "run_times": {"this_property": ["HSE06 single point with band energies (10 atoms, 90 k-points, bands at 6 k-points, spin-polarised): 22 min on 16 vCPUs (Intel Xeon).", "HSE06 single point (10 atoms, 90 k-points, spin-polarised): 2.4 min on 16 vCPUs (Intel Xeon).", "Together these used 6.5 vCPU-hours."]}}